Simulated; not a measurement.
{"formula": "Zn2MnSbO6", "space_group": "P1", "property": "infrared spectrum", "method": {"name": "r²SCAN+U (U = 1.7 eV on Mn), from the harmonic vibrations at Γ and the Born charges, with those charges from Berry phases, and with the electronic permittivity in HSE06", "program": "dft", "known_error": "In our tests of r²SCAN on 200 measured infrared and Raman lines of 41 crystals, half of the frequencies were within 1.6% and nine in ten within 7%, soft ones worst, but no intensity was compared with a measurement; none of those tests was on a magnet."}, "notes": ["By symmetry, the optical modes are 27A, seen in both Raman and infrared spectra.", "Only a few kinds of bond are examined in naming a mode's motion, so it may also stretch others.", "The lines are at their harmonic, transverse frequencies. Stability away from Γ wasn't calculated. Intensities are areas, averaged over directions and for a mole of the formula as it's written. A relative one has the largest as 100. Only the main shares of the kinetic energy are given.", "The values leave out spin–orbit coupling.", "The remaining notes are on the crystal's structure and ground state.", "In our tests on oxides, the gap in r²SCAN with a U missed measured ones by 0.5 eV on average, and was about as often too wide as too narrow.", "r²SCAN+U can choose the wrong magnetic order, or give one to a crystal that really has none."], "caution": "Some of these results are doubtful; see the notes after them.", "values": {"infrared_active_lines": 27, "strongest_line_cm-1": 606, "its_intensity_km_per_mol": 964, "total_intensity_km_per_mol": 7656, "highest_polar_longitudinal_frequency_cm-1": 754, "lines": [{"frequency_cm-1": 103, "symmetry": "A", "relative_intensity": 3, "raman_active": true, "kinetic_energy": "Zn 82%"}, {"frequency_cm-1": 134, "symmetry": "A", "relative_intensity": 25, "raman_active": true, "kinetic_energy": "Zn 62%, O 25%"}, {"frequency_cm-1": 161, "symmetry": "A", "relative_intensity": 0, "raman_active": true, "kinetic_energy": "Zn 66%, O 27%"}, {"frequency_cm-1": 171, "symmetry": "A", "relative_intensity": 5, "raman_active": true, "kinetic_energy": "Zn 60%, O 29%"}, {"frequency_cm-1": 193, "symmetry": "A", "relative_intensity": 8, "raman_active": true, "kinetic_energy": "Zn 56%, O 21%, Mn 18%"}, {"frequency_cm-1": 213, "symmetry": "A", "relative_intensity": 3, "raman_active": true, "kinetic_energy": "Zn 42%, Mn 28%, Sb 19%"}, {"frequency_cm-1": 218, "symmetry": "A", "relative_intensity": 34, "raman_active": true, "kinetic_energy": "O 51%, Mn 26%, Zn 16%"}, {"frequency_cm-1": 233, "symmetry": "A", "relative_intensity": 10, "raman_active": true, "kinetic_energy": "O 50%, Zn 27%, Sb 20%"}, {"frequency_cm-1": 261, "symmetry": "A", "relative_intensity": 10, "raman_active": true, "kinetic_energy": "O 65%, Zn 23%"}, {"frequency_cm-1": 265, "symmetry": "A", "relative_intensity": 55, "raman_active": true, "kinetic_energy": "O 62%"}, {"frequency_cm-1": 286, "symmetry": "A", "relative_intensity": 8, "raman_active": true, "kinetic_energy": "O 77%"}, {"frequency_cm-1": 297, "symmetry": "A", "relative_intensity": 53, "raman_active": true, "kinetic_energy": "O 57%, Sb 31%"}, {"frequency_cm-1": 327, "symmetry": "A", "relative_intensity": 11, "raman_active": true, "kinetic_energy": "Mn 48%, Sb 23%"}, {"frequency_cm-1": 341, "symmetry": "A", "relative_intensity": 2, "raman_active": true, "kinetic_energy": "Mn 50%, Sb 22%, O 20%"}, {"frequency_cm-1": 387, "symmetry": "A", "relative_intensity": 50, "raman_active": true, "kinetic_energy": "O 90%"}, {"frequency_cm-1": 423, "symmetry": "A", "relative_intensity": 49, "raman_active": true, "kinetic_energy": "O 91%"}, {"frequency_cm-1": 444, "symmetry": "A", "relative_intensity": 52, "raman_active": true, "kinetic_energy": "O 87%"}, {"frequency_cm-1": 462, "symmetry": "A", "relative_intensity": 71, "raman_active": true, "kinetic_energy": "O 90%"}, {"frequency_cm-1": 485, "symmetry": "A", "relative_intensity": 48, "raman_active": true, "kinetic_energy": "O 95%"}, {"frequency_cm-1": 503, "symmetry": "A", "relative_intensity": 81, "raman_active": true, "kinetic_energy": "O 88%", "motion": "stretches Mn–O and Sb–O"}, {"frequency_cm-1": 521, "symmetry": "A", "relative_intensity": 14, "raman_active": true, "kinetic_energy": "O 96%"}, {"frequency_cm-1": 539, "symmetry": "A", "relative_intensity": 0, "raman_active": true, "kinetic_energy": "O 98%"}, {"frequency_cm-1": 565, "symmetry": "A", "relative_intensity": 18, "raman_active": true, "kinetic_energy": "O 98%", "motion": "stretches Sb–O and Mn–O"}, {"frequency_cm-1": 606, "symmetry": "A", "relative_intensity": 100, "raman_active": true, "kinetic_energy": "O 93%", "motion": "stretches Sb–O"}, {"frequency_cm-1": 639, "symmetry": "A", "relative_intensity": 55, "raman_active": true, "kinetic_energy": "O 94%", "motion": "stretches Sb–O"}, {"frequency_cm-1": 656, "symmetry": "A", "relative_intensity": 25, "raman_active": true, "kinetic_energy": "O 95%", "motion": "stretches Sb–O and Mn–O"}, {"frequency_cm-1": 708, "symmetry": "A", "relative_intensity": 3, "raman_active": true, "kinetic_energy": "O 99%", "motion": "stretches Sb–O and Mn–O"}]}, "structure": {"cell": {"a": 5.074, "b": 5.203, "c": 5.343, "alpha": 63.14, "beta": 89.91, "gamma": 62.11}, "sites": [["Zn", "1a", 0, 0, 0], ["Zn", "1a", 0.4829, 0.0186, 0.4925], ["Mn", "1a", 0.267, 0.4602, 0.8409], ["Sb", "1a", 0.7694, 0.4551, 0.3479], ["O", "1a", 0.046, 0.2935, 0.1195], ["O", "1a", 0.1568, 0.2933, 0.6281], ["O", "1a", 0.3894, 0.5625, 0.1153], ["O", "1a", 0.5261, 0.5789, 0.6158], ["O", "1a", 0.6765, 0.9191, 0.1515], ["O", "1a", 0.8644, 0.9902, 0.6202]], "relaxed_in": "r²SCAN+U (U = 1.7 eV on Mn)", "starting_structure": "a calculated one from the Alexandria database"}, "ground_state": {"method": "r²SCAN+U", "program": "dft", "energy_above_hull_meV_per_atom": 41, "magnetic_order": "antiferromagnetic"}, "notes_on_the_results": {"notes": ["Those differ slightly, which adds to the error of any difference between the runs, and can by itself fail a check.", "The field's k-mesh was a little too coarse. So HSE06's response is corrected by half of the change that PBEsol+U shows from that mesh to a converged one, since HSE06's electronic permittivity changed by about that share in our tests. Uncorrected, the mean electronic permittivity is 4.44. In our tests HSE06's electronic permittivity was 5% below the measured one in MnO, and 7 to 25% below PBEsol+U's in four oxides.", "The second strongest line, at 503 cm⁻¹, is 81% as strong as the strongest, so a small error could make them change places.", "The Born charges, as means over directions and each element's atoms, are 2.33 for Zn, 3.46 for Mn, 5.13 for Sb and −2.21 for O. A line's dipole needn't follow from the mean Born charges, since their principal values run from −3.40 to −1.35 for O."]}, "run_times": {"this_property": ["r²SCAN+U finite-difference Γ-point phonons with their ground state (20 atoms, 72 k-points, spin-polarised): 8.3 min on 16 vCPUs (AMD EPYC).", "r²SCAN+U single point with Berry-phase polarisation, 61 runs (20 atoms, 144 k-points, spin-polarised): 22 s to 1.9 min each on 16 vCPUs, summing to 46 min.", "HSE06 single point (20 atoms, 24 k-points, spin-polarised): 4.6 min on 16 vCPUs (Intel Xeon).", "HSE06 DFPT permittivity and Born charges with their ground state (20 atoms, 24 k-points, spin-polarised): 17 min on 32 vCPUs (Intel Xeon).", "PBEsol+U single point, 4 runs (20 atoms, spin-polarised): from 7 s (24 k-points, light settings) to 23 s (48 k-points) on 4 vCPUs, summing to 65 s.", "PBEsol+U single point (20 atoms, 192 k-points, spin-polarised): 28 s on 16 vCPUs (Intel Xeon).", "PBEsol+U search for the lowest filling of the orbitals, 2 runs (20 atoms, 12 k-points, spin-polarised, light settings): 4 to 8 s each on 4 vCPUs (AMD EPYC).", "PBEsol+U single point with band energies, 3 runs (20 atoms, 192 k-points, spin-polarised): from 38 s (bands at 47 k-points) to 60 s (bands at 153 k-points) on 16 vCPUs (Intel Xeon), summing to 2.4 min.", "PBEsol+U DFPT permittivity and Born charges with their ground state (20 atoms, 24 k-points, spin-polarised): 72 s on 16 vCPUs (AMD EPYC).", "PBEsol+U DFPT permittivity and Born charges with their ground state (20 atoms, 108 k-points, further k-points of its own for the field's response, spin-polarised): 1.9 min on 16 vCPUs (Intel Xeon).", "Together these used 26 vCPU-hours."]}}